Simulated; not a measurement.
{"formula": "InAsF6", "space_group": "R-3", "property": "relaxed structure and formation energy", "method": {"name": "r²SCAN", "program": "dft", "known_error": "On oxides and halides in our tests, it missed measured formation enthalpies by 0.07 eV per atom and volumes by 1% on average. Its competing phases and elements may have used one too. Put on one zero, their energies agreed within 0.13 meV per atom in nine of ten, but about one magnetic run in fifty ended in another state."}, "notes": ["A learned potential took the relaxation's first steps, and DFT finished it. No distortion of lower symmetry was looked for, except any that an order of spins or orbitals brings, so the crystal may be unstable against one.", "The hull is built from a list of measured and predicted phases of these elements, in the same method. Most of those were relaxed by a learned potential and then loosely by DFT, which in a few left the potential's cell as it was.", "Our list of phases has no other structure of this formula, so none was compared.", "The gap of a halide in r²SCAN is typically 25 to 35% too narrow, by our tests."], "values": {"formation_energy_eV_per_atom": -2.258, "energy_above_hull_meV_per_atom": 279, "cohesive_energy_eV_per_atom": 3.58, "band_gap_eV": 4.02, "gap_is_direct": false, "least_direct_gap_eV": 4.17, "density_g_per_cm3": 4.17, "volume_Å3_per_atom": 15.13, "magnetic_order": "none", "dimensions_of_bonding": 3, "is_polar": false, "nearest_neighbours_Å": {"As–F": 1.74, "In–F": 2.96}, "neighbours": {"In": "12 F (6 at 2.96 and 6 at 3.11 Å)", "As": "6 F at 1.74 Å [AsF₆ octahedron]", "F": "1 As at 1.74 Å and 2 In at 2.96 and 3.11 Å"}, "lowest_mixture_of_other_formulas": [{"formula": "AsF3", "space_group": "Pna2_1", "share_of_atoms": 0.5, "formation_energy_eV_per_atom": -2.271, "structure_is_from": "the Materials Project"}, {"formula": "InF3", "space_group": "R-3c", "share_of_atoms": 0.5, "formation_energy_eV_per_atom": -2.804, "structure_is_from": "the Materials Project"}], "energy_above_that_mixture_meV_per_atom": 279}, "structure": {"cell": {"a": 7.447, "c": 7.561}, "sites": [["In", "3a", 0, 0, 0], ["As", "3b", 0, 0, 0.5], ["F", "18f", 0.0593, 0.2128, 0.6344]], "relaxed_in": "r²SCAN", "before_relaxation": {"source": "a calculated one from the Materials Project", "space_group": "R-3", "cell": {"a": 7.639, "c": 7.86}, "sites": [["In", "3a", 0, 0, 0], ["As", "3b", 0, 0, 0.5], ["F", "18f", 0.0707, 0.2143, 0.6321]]}}, "notes_on_the_results": {"notes": ["Through its 12 F, In shares faces with 2 As, edges with 6 In, and corners with 6 As. Through its 6 F, As shares faces with 2 In, and corners with 6 In.", "The formation energy is relative to tetragonal In, black As (not its usual form) and F₂ molecules.", "No moments survive from a start with parallel spins.", "The band gap is indirect, from a point near k = (0.06, 0.61, 0.58) to the zone-boundary point k = (0.5, 0, 0.5). The least direct gap lies at the zone-boundary point k = (0.5, 0, 0.5). Here k is in the reciprocal axes of the conventional cell."]}, "run_times": {"relaxation_and_ground_state": ["r²SCAN single point (8 atoms, 81 k-points, spin-polarised): 7 s on 4 vCPUs (AMD EPYC).", "r²SCAN relaxation (8 atoms, 81 k-points, 7 steps): 7 s on 4 vCPUs (AMD EPYC).", "r²SCAN relaxation (8 atoms, 320 k-points, 2 steps): 6 s on 16 vCPUs (AMD EPYC).", "r²SCAN single point with band energies, 3 runs (8 atoms, 81 k-points): from 4 s (bands at 15 k-points) to 6 s (bands at 38 k-points) on 4 vCPUs (AMD EPYC), summing to 16 s.", "Together these used 3.6 vCPU-minutes."]}}